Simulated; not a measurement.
{"formula": "MgAgAuGa", "space_group": "F-43m", "property": "relaxed structure and formation energy", "method": {"name": "r²SCAN", "program": "dft", "known_error": "On alloys and other crystals with few anions or none in our tests, it missed measured formation enthalpies by 0.05 eV per atom and volumes by 1.5% on average. Its competing phases and elements may have used any of our builds. Put on one zero, their energies agreed within 0.13 meV per atom in nine of ten, but about one magnetic run in fifty ended in another state."}, "notes": ["A learned potential took the relaxation's first steps, and DFT finished it. No distortion of lower symmetry was looked for, except any that an order of spins or orbitals brings, so the crystal may be unstable against one.", "The values with spin–orbit coupling rest on a further run, with no atom moved. All the others leave it out.", "The hull is built from a list of measured and predicted phases of these elements, in the same method. Most of those were relaxed by a learned potential and then loosely by DFT, which in a few left the potential's cell as it was.", "In our tests the cohesive energies of 22 transition metals missed by 0.4 eV per atom on average, and a compound carries its elements' errors in proportion.", "The states at the Fermi level are averaged over about 0.1 eV.", "The formation energy is relative to hcp Mg, fcc Ag, fcc Au and α-Ga.", "Our list of phases has no other structure of this formula, so none was compared."], "structure": {"cell": {"a": 6.465}, "sites": [["Mg", "4a", 0, 0, 0], ["Ag", "4c", 0.25, 0.25, 0.25], ["Au", "4d", 0.75, 0.75, 0.75], ["Ga", "4b", 0.5, 0.5, 0.5]], "relaxed_in": "r²SCAN", "before_relaxation": {"source": "a calculated one from the Alexandria database", "space_group": "F-43m", "cell": {"a": 6.546}, "sites": [["Mg", "4a", 0, 0, 0], ["Ag", "4c", 0.25, 0.25, 0.25], ["Au", "4d", 0.75, 0.75, 0.75], ["Ga", "4b", 0.5, 0.5, 0.5]]}}, "values": {"formation_energy_eV_per_atom": -0.27, "energy_above_hull_meV_per_atom": 65, "cohesive_energy_eV_per_atom": 2.98, "band_gap_eV": 0.0, "states_at_fermi_level_per_eV_per_atom": 0.21, "unenhanced_sommerfeld_coefficient_mJ_per_K2_per_mol_of_atoms": 0.49, "density_g_per_cm3": 9.8, "volume_Å3_per_atom": 16.89, "magnetic_order": "none", "formation_energy_with_spin_orbit_eV_per_atom": -0.278, "band_gap_with_spin_orbit_eV": 0.0, "states_at_fermi_level_with_spin_orbit_per_eV_per_atom": 0.21, "dimensions_of_bonding": 3, "is_polar": false, "nearest_neighbours_Å": {"Ag–Ga": 2.8, "Mg–Ag": 2.8, "Mg–Au": 2.8}, "neighbours": {"Mg": "4 Ag at 2.80 Å, 4 Au at 2.80 Å and 6 Ga at 3.23 Å", "Ag": "4 Ga at 2.80 Å, 4 Mg at 2.80 Å and 6 Au at 3.23 Å", "Au": "4 Mg at 2.80 Å, 4 Ga at 2.80 Å and 6 Ag at 3.23 Å", "Ga": "4 Ag at 2.80 Å, 4 Au at 2.80 Å and 6 Mg at 3.23 Å"}, "lowest_mixture_of_other_formulas": [{"formula": "MgAuGa", "space_group": "P-62m", "share_of_atoms": 0.75, "formation_energy_eV_per_atom": -0.447, "structure_is_from": "the Materials Project"}, {"formula": "Ag", "share_of_atoms": 0.25}], "energy_above_that_mixture_meV_per_atom": 65}, "notes_on_the_results": {"notes": ["No lower state came from starting with parallel spins."]}, "run_times": {"relaxation_and_ground_state": ["The learned potential PET-MAD, first guess at the structure, which DFT may not use (4 atoms): 11 s on 4 vCPUs (AMD EPYC).", "r²SCAN single point, 4 runs (4 atoms): from 5 s to 8 s (both of those: 8×8×8 k-mesh, spin-polarised, light settings) on 4 vCPUs (AMD EPYC), summing to 25 s.", "r²SCAN relaxation, 2 runs (4 atoms, 5 steps): 9 s (8×8×8 k-mesh) and 20 s (15×15×15 k-mesh) on 4 vCPUs (AMD EPYC).", "r²SCAN single point with band energies (4 atoms, 9×9×9 k-mesh, bands at 108 k-points): 9 s on 4 vCPUs (AMD EPYC).", "r²SCAN single point with density of states (4 atoms, 13×13×13 k-mesh): 12 s on 4 vCPUs (AMD EPYC).", "r²SCAN+SOC single point with density of states (4 atoms, 13×13×13 k-mesh): 8 s on 16 vCPUs (AMD EPYC).", "Together these used 7.9 vCPU-minutes."]}}